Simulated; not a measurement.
{"formula": "Hf3V8Mo", "space_group": "P3m1", "property": "optical response and colour of a metal", "method": {"name": "r²SCAN", "program": "dft", "known_error": "In our tests on 21 metals, its reflectance near 633 nm missed the measured one by 4 percentage points in the median, but by 19 to 28 in copper, TiN and AuAl₂, and in an earlier test by 38 in VN."}, "notes": ["The spectrum is that of independent particles, without local fields or spin–orbit coupling. The free electrons' damping isn't calculated, but taken as 0.1 eV. The transitions between bands are smeared by 0.1 eV, and their lifetimes, which would smooth peaks and dips, are left out.", "A reflectance is a flat surface's at normal incidence, and the colour is that of its mirror reflection in daylight. They and ε are means over polarisations. The film is free-standing and has that mean ε, and the sunlight is AM1.5G. The sphere is far smaller than the wavelength, and a value for a range is a mean over photon energy.", "The lowest plasmon is taken as the first energy at which ε₁ rises through zero with an ε₂ under 2, or under 5 if that zero is sharp. The strongest peak of energy loss can lie far higher. Over 8 eV ε₁ often grazes zero, so the plasmon can be many eV wide, and another zero could have counted. Its energy hasn't been tested against measurement."], "structure": {"cell": {"a": 5.132, "c": 8.187}, "sites": [["Hf", "1a", 0, 0, 0], ["Hf", "1a", 0, 0, 0.3783], ["Hf", "1b", "1/3", "2/3", 0.5099], ["V", "1c", "2/3", "1/3", 0.441], ["V", "1c", "2/3", "1/3", 0.9388], ["V", "3d", 0.4965, 0.5035, 0.1835], ["V", "3d", 0.8359, 0.1641, 0.6958], ["Mo", "1b", "1/3", "2/3", 0.8811]], "relaxed_in": "r²SCAN", "starting_structure": "a calculated one from the Alexandria database"}, "values": {"unscreened_plasma_energy_of_free_electrons_eV": 2.41, "least_unscreened_plasma_energy_over_polarisations_eV": 2.19, "polarisation_of_plasmon_and_onset": "across c", "lowest_plasmon_eV": 9.89, "interband_onset_eV": null, "reflectance_percent": {"450 nm": 62, "550 nm": 63, "633 nm": 63, "650 nm": 64}, "permittivity_at_633_nm": {"ε1": -3.1, "ε2": 34}, "interband_ε2": {"0.5 eV": 109, "0.75 eV": 66, "1 eV": 47, "1.25 eV": 41, "1.5 eV": 40, "2 eV": 33, "3 eV": 21, "5 eV": 9.3}, "plasmonic_quality_−ε1/ε2_at_633_nm": 0.09, "colour_CIELAB": {"L*": 83, "a*": 0, "b*": 1, "C*": 1}, "sunlight_absorbed_by_an_opaque_piece_percent": 35, "daylight_through_a_10_nm_film_percent": 13, "width_of_hyperbolic_range_eV": 0.0, "absorption_of_a_small_sphere_in_water_um2_per_um3": {"400 to 700 nm": 9.8, "700 to 1350 nm": 3.4}, "mean_interband_ε2_from_800_to_2500_nm": 55}, "ground_state": {"method": "r²SCAN", "program": "dft", "energy_above_hull_meV_per_atom": 52, "magnetic_order": "none"}, "notes_on_the_results": {"notes": ["The free electrons' plasma energy is 2.41 eV (2.5 across c and 2.2 along c). The plasmon is given for light polarised across c, where the crystal conducts best. That polarisation's ε₁ first rises through zero at 1.15 eV, but with an ε₂ of 40 that is too damped to count as a plasmon. The lowest zero that is sharp, or has little loss, is the plasmon at 9.89 eV.", "For light polarised across c, the ε₂ of the transitions between bands is already over 1 at 0.3 eV, the lowest energy that is looked at, so no onset is given. A clear window, in which it stays under 1 just above the plasmon, is looked for only where the plasmon lies under 5 eV.", "The absorption of a small sphere of it in water has no strong, clear peak between 0.5 and 5 eV, but rises to 54 μm² per μm³ by 5 eV. The sphere's plasmon needs ε₁ near −3.5 and a small ε₂.", "From 1.02 eV to 1.14 eV, ε₁ is negative for one polarisation and positive for another, and that is the widest of several such stretches. But to count as hyperbolic it has to be larger in size than ε₂ in both, and no such range is 0.05 eV wide. Within that stretch it comes nearest at 1.09 eV, where ε is −2.9 + 41i across c and 3.4 + 48i along c."]}, "run_times": {"this_property": ["r²SCAN single point with independent-particle optics (12 atoms, 450 k-points, 217 bands, k·p interpolation between the k-points): 4.5 min on 4 vCPUs (AMD EPYC)."]}}